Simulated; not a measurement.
{"formula": "Ag2CdSnTe4", "space_group": "I-42m", "property": "band gap under pressure", "method": {"name": "r²SCAN+rVV10, from cells of slightly less and more volume with the shape and atoms relaxed, at 0 K", "program": "dft", "known_error": "In our tests of r²SCAN on nine mostly stiff crystals without moments, the gap's dE/d ln V was on average 1.0 eV from the measured one and its dE/dP 7 meV per GPa, though a soft crystal's error per GPa can be many times that."}, "notes": ["The remaining notes are on the crystal's structure and ground state.", "r²SCAN+rVV10 puts Cu's and Ag's filled d levels too high, so such a compound's gap is typically 0.6 to 1.1 eV too narrow, and can close.", "With spin–orbit coupling a gap in r²SCAN+rVV10 is usually too narrow, so it needn't be nearer the real one than the gap without."], "caution": "Some of these results are doubtful; see the notes after them.", "values": {"gap_slope_with_pressure_meV_per_GPa": 38.4, "gap_slope_with_log_volume_eV": -1.71, "least_direct_gap_slope_with_log_volume_eV": -1.71, "hydrostatic_bulk_modulus_GPa": 44.5}, "structure": {"cell": {"a": 6.414, "c": 12.947}, "sites": [["Ag", "4d", 0, 0.5, 0.25], ["Cd", "2a", 0, 0, 0], ["Sn", "2b", 0, 0, 0.5], ["Te", "8i", 0.2458, 0.2458, 0.3713]], "relaxed_in": "r²SCAN+rVV10", "starting_structure": "a calculated one, made by putting other elements into a structure from the Materials Project or the Crystallography Open Database and relaxing it with the learned potential PET-OMat"}, "ground_state": {"method": "r²SCAN+rVV10", "program": "dft", "energy_above_hull_meV_per_atom": 26, "band_gap_eV": 0.15, "band_gap_with_spin_orbit_eV": 0.0, "magnetic_order": "none"}, "notes_on_the_results": {"notes": ["With 1% less and more volume (steps of 0.01 in ln V), and the shape and atoms relaxed, the pressure changes by +0.46 and −0.43 GPa, which is a bulk modulus of 44.5 GPa. Each 1% of volume changes a by 0.33% and c by 0.33%.", "The r²SCAN+rVV10 gap changes by +18 meV when squeezed and by −16 meV when stretched, so dE/d ln V is −1.71 eV and dE/dP is 38.4 meV per GPa.", "The gap stays direct, so the least direct gap has nearly the same slope.", "Spin–orbit coupling closes the gap in r²SCAN+rVV10, so these values, which leave it out, may be far off."]}, "run_times": {"this_property": ["r²SCAN+rVV10 relaxation in a fixed cell, 5 runs (8 atoms, 147 k-points): from 9 s (2 steps) to 10 s (1 step) on 16 vCPUs (AMD EPYC), summing to 48 s.", "r²SCAN+rVV10 single point with band energies, 3 runs (8 atoms, 5×5×5 k-mesh, bands at 61 k-points): 8 to 12 s each on 16 vCPUs (AMD EPYC), summing to 32 s.", "Together these used 21 vCPU-minutes."]}}